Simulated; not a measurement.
{"formula": "Fe6Pd12Cu", "space_group": "R-3", "property": "Bader charges", "method": {"name": "r²SCAN, with Bader's analysis of the density", "program": "our DFT code", "known_error": "In our tests on over 100 crystals, our DFT code's and VASP's mean charges of an element differed by 0.01 e in the median, and by about 0.3 e at most, in perchlorates, where our DFT code's match a calculation with all the electrons."}, "notes": ["Sites are numbered by element in the order of the structure's list, and are given only where an element's atoms differ by 0.05 e or more.", "A Bader charge is not an oxidation state: in a salt it's usually smaller, and in an alloy it also counts how the atoms share the space.", "Our own script averages the atoms' charges, and gives any maximum of the density on a bond between two like atoms of a non-metal or metalloid to those atoms.", "Electrons between the atoms, as in an electride, count as an atom's unless the density has a maximum there.", "The remaining notes are on the crystal's structure and ground state.", "r²SCAN puts the magnetic metals Cr, Fe and Co too low in energy beside many of their compounds, so one that has been made can seem unstable, most of all where that element is among its competing phases.", "r²SCAN can give a metal moments that are too large, or that the real one lacks, and can choose the wrong order."], "values": {"mean_charges_e": {"Fe": 0.67, "Pd": -0.36, "Cu": 0.26}, "charges_of_unlike_sites_e": {"Pd1": -0.33, "Pd2": -0.39}, "mean_basin_volumes_Å3": {"Fe": 11.0, "Pd": 15.8, "Cu": 11.6}}, "structure": {"cell": {"a": 11.82, "c": 6.638}, "sites": [["Fe", "18f", 0.0291, 0.2758, 0.3384], ["Pd", "18f", 0.0089, 0.1398, 0.6649], ["Pd", "18f", 0.0664, 0.5598, 0.671], ["Cu", "3a", 0, 0, 0]], "relaxed_in": "r²SCAN", "starting_structure": "a calculated one from the Alexandria database"}, "ground_state": {"method": "r²SCAN", "program": "our DFT code", "energy_above_hull_meV_per_atom": 47, "magnetic_order": "ferromagnetic"}, "run_times": {"this_property": ["Our DFT code, r²SCAN single point with Bader charges (19 atoms, 392 k-points, spin-polarised): 82 s on 16 vCPUs (Intel Xeon)."]}}